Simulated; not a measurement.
{"formula": "Rh2SnS3", "space_group": "P-3m1", "property": "Bader charges", "method": {"name": "r²SCAN, with Bader's analysis of the density", "program": "our DFT code", "known_error": "In our tests on over 100 crystals, our DFT code's and VASP's mean charges of an element differed by 0.01 e in the median, and by about 0.3 e at most, in perchlorates, where our DFT code's match a calculation with all the electrons."}, "notes": ["Sites are numbered by element in the order of the structure's list, and are given only where an element's atoms differ by 0.05 e or more.", "A Bader charge is not an oxidation state: in a salt it's usually smaller, and in an alloy it also counts how the atoms share the space.", "Our own script averages the atoms' charges, and gives any maximum of the density on a bond between two like atoms of a non-metal or metalloid to those atoms.", "Electrons between the atoms, as in an electride, count as an atom's unless the density has a maximum there.", "The values leave out spin–orbit coupling."], "values": {"mean_charges_e": {"Rh": 0.27, "Sn": 1.09, "S": -0.54}, "charges_of_unlike_sites_e": {"Rh1": 0.59, "Rh2": 0.17}, "mean_basin_volumes_Å3": {"Rh": 15.5, "Sn": 18.8, "S": 19.2}}, "structure": {"cell": {"a": 7.034, "c": 5.016}, "sites": [["Rh", "1a", 0, 0, 0], ["Rh", "3e", 0.5, 0, 0], ["Sn", "2d", "1/3", "2/3", 0.3613], ["S", "6i", 0.1727, 0.8273, 0.7574]], "relaxed_in": "r²SCAN", "starting_structure": "a calculated one from the Alexandria database"}, "ground_state": {"method": "r²SCAN", "program": "our DFT code", "energy_above_hull_meV_per_atom": 101, "magnetic_order": "none"}, "run_times": {"this_property": ["Our DFT code, r²SCAN single point with Bader charges (12 atoms, 480 k-points): 43 s on 4 vCPUs (Intel Xeon)."]}}